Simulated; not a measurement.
{"formula": "NiPt3", "space_group": "C2/m", "property": "Bader charges", "method": {"name": "r²SCAN, with Bader's analysis of the density", "program": "our DFT code", "known_error": "In our tests on over 100 crystals, our DFT code's and VASP's mean charges of an element differed by 0.01 e in the median, and by about 0.3 e at most, in perchlorates, where our DFT code's match a calculation with all the electrons."}, "notes": ["A Bader charge is not an oxidation state: in a salt it's usually smaller, and in an alloy it also counts how the atoms share the space.", "Our own script averages the atoms' charges, and gives any maximum of the density on a bond between two like atoms of a non-metal or metalloid to those atoms.", "Electrons between the atoms, as in an electride, count as an atom's unless the density has a maximum there.", "The values leave out spin–orbit coupling.", "The remaining notes are on the crystal's structure and ground state.", "r²SCAN can give a metal moments that are too large, or that the real one lacks, and can choose the wrong order."], "structure": {"cell": {"a": 9.074, "b": 2.738, "c": 4.728, "beta": 101.22}, "sites": [["Ni", "2a", 0, 0, 0], ["Pt", "2d", 0, 0.5, 0.5], ["Pt", "4i", 0.2587, 0, 0.7576]], "relaxed_in": "r²SCAN", "starting_structure": "a calculated one from the Alexandria database"}, "values": {"mean_charges_e": {"Ni": 0.53, "Pt": -0.18}, "mean_basin_volumes_Å3": {"Ni": 10.2, "Pt": 15.8}}, "ground_state": {"method": "r²SCAN", "program": "our DFT code", "energy_above_hull_meV_per_atom": 22, "magnetic_order": "ferromagnetic"}, "notes_on_the_results": {"notes": ["The remaining notes are on the crystal's structure and ground state.", "Another structure of this formula, one built by analogy with a form of CoPt₃, in space group R-3m, lies 19 meV per atom below the crystal."]}, "run_times": {"this_property": ["Our DFT code, r²SCAN single point with Bader charges (4 atoms, 4,320 k-points, spin-polarised): 80 s on 16 vCPUs (AMD EPYC)."]}}